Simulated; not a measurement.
{"formula": "CHKN4O", "space_group": "P2_1/c", "property": "dielectric response", "method": {"name": "r²SCAN perturbation theory for the field, and r²SCAN+rVV10 finite displacements for the vibrations, at 0 K", "program": "dft"}, "notes": ["Harmonic stretches of bonds to H lie several per cent above the real ones.", "Any group that turns in the real crystal, and would add to the static permittivity, is held here in one orientation.", "The indices and the reflectance, at normal incidence, hold well below the gap and above the vibrations, and the polarisability is by Clausius and Mossotti's relation. A single permittivity is a mean over directions, and the single index and the reflectance follow from the mean electronic permittivity. The principal indices are listed lowest first, and the birefringence is their spread.", "Tensors have x along a and y in the plane of a and b, and a Born tensor is that of the atom at its site's listed position, with a row for each direction of the field. An element's sites are numbered in the structure's order.", "The listed frequencies are harmonic, at Γ and transverse, with each degenerate set given once. Stability away from Γ wasn't calculated.", "The remaining notes are on the crystal's structure and ground state.", "The gap in r²SCAN+rVV10 is typically 20 to 30% too narrow, by our tests."], "caution": "The crystal's structure or ground state is in some doubt; see the notes after the results.", "values": {"static_permittivity": 4.35, "electronic_permittivity": 2.48, "ionic_permittivity": 1.87, "refractive_index": 1.58, "principal_refractive_indices": [1.422, 1.632, 1.662], "birefringence": 0.24, "reflectance_below_the_gap": 0.05, "electronic_polarisability_Å3_per_formula_unit": 7.74, "static_permittivity_tensor": [[4.05, 0, 0.17], [0, 4.8, 0], [0.17, 0, 4.21]], "electronic_permittivity_tensor": [[2.31, 0, 0.36], [0, 2.66, 0], [0.36, 0, 2.47]], "born_charges_e": [{"site": "K", "mean": 1.26, "tensor": [[1.15, 0.01, 0.04], [-0.04, 1.45, 0.03], [0.03, 0.03, 1.17]]}, {"site": "C", "mean": 1.26, "tensor": [[0.6, 0.46, 0.22], [0.52, 2.59, 0.09], [0.18, -0.1, 0.58]]}, {"site": "O", "mean": -1.34, "tensor": [[-0.82, -0.34, -0.05], [-0.34, -2.37, -0.09], [-0.01, 0.02, -0.82]]}, {"site": "N1", "mean": -0.76, "tensor": [[-0.7, 0.42, -0.55], [-0.1, -0.61, -0.24], [-0.69, 0.42, -0.97]]}, {"site": "N2", "mean": -0.27, "tensor": [[-0.12, -0.55, 0.03], [-0.41, -0.34, -0.46], [0.05, -0.72, -0.34]]}, {"site": "N3", "mean": -0.85, "tensor": [[-0.69, 0.23, -0.48], [-0.41, -1.02, -0.31], [-0.33, 0.48, -0.83]]}, {"site": "N4", "mean": -0.12, "tensor": [[-0.4, -0.44, 0.06], [-0.24, 0.16, -0.51], [0.02, -0.7, -0.11]]}, {"site": "H", "mean": 0.81, "tensor": [[0.99, 0.12, 0.73], [0.06, 0.14, 0.11], [0.75, 0.18, 1.32]]}], "infrared_active_frequencies_cm-1": [35, 79, 81, 95, 107, 125, 126, 152, 157, 164, 176, 177, 182, 201, 219, 340, 359, 507, 532, 712, 714, 769, 770, 783, 792, 948, 952, 1003, 1012, 1052, 1071, 1111, 1120, 1191, 1206, 1273, 1284, 1314, 1330, 1514, 1531, 1676, 1676, 2809, 2897], "permittivity_that_each_adds": [0.0, 0.29, 0.07, 0.04, 0.01, 0.14, 0.03, 0.21, 0.43, 0.04, 0.03, 0.19, 0.05, 0.0, 0.03, 0.04, 0.0, 0.01, 0.0, 0.0, 0.0, 0.01, 0.0, 0.0, 0.0, 0.03, 0.0, 0.01, 0.0, 0.0, 0.04, 0.0, 0.0, 0.0, 0.0, 0.0, 0.0, 0.01, 0.0, 0.02, 0.0, 0.05, 0.0, 0.08, 0.0], "other_optical_frequencies_cm-1": [53, 69, 71, 80, 91, 93, 99, 104, 113, 131, 148, 153, 156, 165, 173, 174, 213, 219, 340, 358, 505, 530, 712, 714, 769, 770, 785, 792, 948, 952, 1003, 1013, 1052, 1070, 1111, 1121, 1193, 1207, 1276, 1284, 1314, 1331, 1525, 1531, 1683, 1725, 2809, 2901], "highest_polar_longitudinal_frequency_cm-1": 2928}, "structure": {"cell": {"a": 3.966, "b": 12.834, "c": 7.928, "beta": 103.53}, "sites": [["K", "4e", 0.1295, 0.0074, 0.2686], ["C", "4e", 0.357, 0.7024, 0.0649], ["O", "4e", 0.2885, 0.6067, 0.0612], ["N", "4e", 0.1822, 0.7234, 0.4557], ["N", "4e", 0.327, 0.6297, 0.4988], ["N", "4e", 0.3855, 0.2455, 0.8237], ["N", "4e", 0.4151, 0.1444, 0.8687], ["H", "4e", 0.0358, 0.2323, 0.1475]], "relaxed_in": "r²SCAN+rVV10", "starting_structure": "a measured one from the Crystallography Open Database"}, "ground_state": {"method": "r²SCAN+rVV10", "program": "dft", "energy_above_hull_meV_per_atom": 212, "magnetic_order": "none"}, "notes_on_the_results": {"notes": ["Of the 1.87 that the ions add to the mean permittivity, 0.43 comes from the vibration at 157 cm⁻¹ (kinetic energy 60% K and 28% N), 0.29 from that at 79 cm⁻¹ (49% N, 34% K and 14% O) and 0.21 from that at 152 cm⁻¹ (59% K, 22% O and 11% N). The polar vibrations' mean frequency, weighted by what each adds and taken over inverse squares, is 130 cm⁻¹.", "The lowest optical vibration's kinetic energy is 53% K, 24% O and 20% N, and the highest one's 89% H and 10% N.", "The structure's symmetry forbids piezoelectricity.", "The remaining notes are on the crystal's structure and ground state.", "Its volume ends 7% smaller than in the measured structure from which it began."], "on_the_method": {"known_error": "In our tests against measurements, in r²SCAN, electronic permittivities of main-group and closed-shell compounds were typically 4% too high (65 crystals), and static ones under 20 were 4% off (85, mostly measured at room temperature), but no tested crystal was molecular or hydrogen-bonded."}}, "run_times": {"this_property": ["r²SCAN+rVV10 finite-difference Γ-point phonons with their ground state (32 atoms, 24 k-points): 5.8 min on 16 vCPUs (Intel Xeon).", "r²SCAN DFPT permittivity and Born charges with their ground state (32 atoms, 24 k-points, further k-points of its own for the field's response): 19 s on 16 vCPUs (AMD EPYC).", "Together these used 97 vCPU-minutes."]}}